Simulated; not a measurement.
{"material": "amorphous SiO₂/largely crystalline HfO₂ with an oxide layer of 75% Nb and 25% Ga", "family": "dipole layers between amorphous silica and largely crystalline hafnia", "design": {"dopant": "Ga", "codopant": "Nb", "share": 75}, "added_cations_1e14_per_cm2": {"Ga": 1.81, "Nb": 5.44}, "method": "Learned potentials made this structure. NEP89 quenched the two films, and PET-MAD relaxed them, and then, with every mass set to 25 u, melted the middle of the stack at 5000 K, held it at 3200 K for 4.5 ps, cooled it to 1400 K in 9 ps and then to 100 K, and relaxed it. r²SCAN at 500 eV (PAW, Γ point, dipole correction) then relaxed it for up to 12 steps, towards 0.12 eV/Å. Atoms tagged 0 stayed where the potentials put them, and those tagged 2 moved as one body. The undoped stacks' and crystalline oxides' values were calculated beforehand in the DFT code, with the same PAW files. A threshold shift is the vacuum step of a blank, which is the same stack with a layer of HfO₂, less this stack's.", "check_against_measurements": "This method missed its check: for six elements, differences between mean shifts were 0.32 V off, where 0.25 was allowed and predicting no change gives 0.44. That supports a large change's direction, and not its size. The other quantities are unchecked. No measured shift was compared for Ga. No measured shift was compared for Nb.", "limits": "There is no silicon channel, gate metal or fixed charge, and the layer was put at the interface by hand. The potentials have no explicit long-range electrostatics. PET-MAD's energies favour large dipoles more than r²SCAN's do, so it probably exaggerates differences between layers. The slab's free faces can set its gap. The melt's height is fixed by an assumed volume for each oxide, which the added thickness mostly repeats.", "note": "This is one small glass. Its step scatters from glass to glass by 0.6 to 1.2 V, depending on the layer, so only the mean of many is a prediction. A state's shares are as the DFT code divides it among the atoms, and another division would give other shares.", "zero_of_the_shifts": "The blank only adds HfO₂ to HfO₂, which should shift nothing, yet its vacuum step lies 0.26 ± 0.05 V from that of the stack with no layer, for an unknown cause. So the zero of these shifts is unsure by about that much, and those from the blank were mostly more negative than the measured ones. This layer's mean shift is negative from the blank and positive from the stack with no layer, so the calculation doesn't show which way it moves a threshold.", "threshold_shift_of_all_cells_V": {"mean": -0.053, "standard_error": 0.064, "cells": 125, "mean_from_the_stack_with_no_layer": 0.201}, "r2SCAN": {"vacuum_step_hafnia_less_silica_eV": -1.31, "slab_gap_eV": 2.838, "highest_filled_state_shares": {"Si": 0.04, "O": 0.96, "Hf": 0.0, "Nb": 0.0, "Ga": 0.0}, "lowest_empty_state_shares": {"Si": 0.02, "O": 0.31, "Hf": 0.01, "Nb": 0.65, "Ga": 0.01}, "threshold_shift_V": -0.555, "largest_force_left_eV_per_angstrom": 0.116, "dopants": {"Ga": {"effective_coordination_number": 3.92, "oxygen_bond_angstrom": 1.848, "share_of_its_oxygens_on_Si": 0.12, "share_of_its_oxygens_on_Hf": 0.5}, "Nb": {"effective_coordination_number": 4.79, "oxygen_bond_angstrom": 1.936, "share_of_its_oxygens_on_Si": 0.39, "share_of_its_oxygens_on_Hf": 0.46}}, "Si_O_Si_bridges": 42, "oxygens_on_one_Si": 13, "O_O_bonds": 0}, "structure_from_the_learned_potentials": {"cell_angstrom": [10.5, 10.5, 30.0], "elements": "Si O O O O Si O Si O O O O O O O O Si O O O O Si Si O Si Si Si Si O O O O O O O O O Si O O O Si Si O O O Si O Si Si Si Si O O Si O O O O O O O Si Si O O Si Si O Si O O O O O O O Hf O O O O O O Hf Hf Hf Hf Hf Hf Hf O O Hf Hf Hf Hf Hf Hf Hf Hf Hf Hf O O O O O Hf O O O Hf O O Hf O O O O O O O O O O O O O Hf O O Hf O O O O O Hf O O O O O Nb Ga Nb O Nb O O O O O O O O O Nb O O O O O O O Nb O Nb Ga", "tags": "00000110011001011111111110001000100000011011111001110100100101001111111022111212111212111222212111111221221221112122111222122212221122221112211211111111111111111111111111", "positions_angstrom": [[9.438, 1.567, 7.596], [3.667, 6.087, 7.755], [10.252, 8.343, 5.975], [7.912, 2.169, 7.749], [0.241, 3.894, 8.877], [3.337, 7.484, 13.658], [6.661, 8.931, 12.703], [0.986, 3.529, 7.503], [6.335, 0.138, 7.51], [7.819, 4.546, 9.529], [7.451, 10.234, 9.863], [3.45, 8.221, 9.278], [4.907, 9.695, 5.618], [0.64, 1.372, 11.56], [9.073, 8.654, 8.474], [9.353, 1.162, 13.467], [3.717, 4.7, 14.706], [7.176, 1.34, 11.872], [4.462, 3.214, 14.411], [0.055, 8.042, 15.074], [4.128, 8.396, 12.572], [7.498, 6.182, 9.893], [7.906, 1.842, 13.215], [1.769, 7.43, 13.198], [9.524, 4.699, 9.622], [6.342, 1.71, 7.865], [2.511, 9.424, 8.688], [1.383, 8.343, 6.179], [1.907, 0.767, 20.5], [2.467, 2.821, 7.626], [5.47, 8.047, 7.559], [5.261, 2.635, 7.049], [9.033, 5.711, 13.628], [9.355, 0.16, 6.815], [1.267, 4.969, 6.829], [10.402, 2.577, 6.74], [9.43, 6.233, 9.215], [3.481, 10.419, 6.03], [10.253, 1.352, 8.99], [1.786, 10.308, 9.806], [5.858, 6.493, 9.448], [2.72, 5.62, 6.509], [1.834, 1.32, 15.693], [9.762, 4.421, 11.253], [5.957, 1.794, 9.462], [7.508, 5.791, 11.707], [0.432, 0.954, 13.123], [7.583, 8.795, 6.23], [6.082, 9.27, 6.695], [6.413, 0.728, 10.583], [5.171, 9.63, 12.579], [8.578, 9.102, 9.908], [2.229, 6.995, 5.745], [0.871, 9.901, 13.276], [9.071, 9.065, 6.886], [2.196, 9.582, 5.46], [7.393, 0.954, 18.666], [1.453, 8.596, 7.785], [3.56, 4.339, 5.842], [7.879, 7.779, 10.562], [3.37, 10.364, 7.67], [9.846, 9.786, 10.653], [4.518, 7.212, 8.567], [3.714, 2.834, 6.529], [9.634, 8.109, 12.684], [7.598, 7.43, 14.658], [0.506, 8.365, 13.544], [8.66, 4.733, 12.383], [1.382, 1.759, 14.175], [0.369, 0.479, 10.224], [5.139, 10.388, 11.141], [3.457, 1.497, 5.599], [0.226, 9.798, 22.514], [3.73, 2.025, 22.722], [5.211, 4.326, 18.76], [0.067, 1.023, 18.829], [2.468, 4.239, 18.524], [7.229, 0.552, 24.102], [5.698, 10.369, 16.424], [7.225, 9.798, 22.515], [10.039, 4.791, 16.156], [3.47, 8.313, 15.059], [5.469, 3.354, 20.891], [5.477, 6.959, 24.533], [6.937, 4.878, 20.394], [3.728, 0.551, 24.101], [1.478, 4.746, 16.747], [7.226, 10.067, 20.46], [1.796, 7.35, 18.993], [1.977, 8.39, 22.998], [8.978, 3.143, 23.018], [8.976, 4.517, 24.487], [1.979, 1.702, 24.538], [8.844, 7.279, 19.228], [5.478, 8.389, 22.998], [0.262, 10.066, 20.373], [1.807, 2.311, 19.011], [5.654, 2.277, 19.067], [5.428, 7.541, 19.209], [3.623, 4.912, 20.261], [3.744, 10.365, 20.411], [7.227, 5.809, 24.112], [3.727, 5.809, 24.112], [5.6, 0.78, 20.554], [8.977, 6.958, 24.533], [5.476, 9.763, 24.465], [7.537, 3.39, 18.985], [1.975, 4.517, 24.487], [5.478, 3.141, 23.019], [5.157, 7.786, 17.087], [5.577, 8.721, 20.888], [1.963, 8.76, 20.639], [0.227, 5.808, 24.111], [1.513, 6.663, 17.065], [3.725, 4.549, 22.533], [0.228, 0.552, 24.101], [8.946, 8.63, 20.824], [6.988, 1.642, 14.539], [1.925, 5.989, 20.679], [0.226, 4.55, 22.531], [5.477, 4.517, 24.486], [7.228, 4.551, 22.532], [3.738, 1.596, 19.002], [0.228, 2.027, 22.722], [8.98, 9.762, 24.466], [1.976, 6.958, 24.531], [5.586, 2.523, 16.851], [3.728, 7.272, 22.716], [0.226, 7.272, 22.714], [8.978, 8.388, 22.998], [0.073, 6.248, 19.054], [9.143, 3.252, 20.953], [1.979, 3.141, 23.018], [8.978, 1.701, 24.54], [7.227, 7.272, 22.715], [7.229, 2.027, 22.723], [1.937, 3.403, 20.828], [7.23, 5.052, 16.271], [0.222, 4.824, 20.47], [5.48, 1.701, 24.54], [1.978, 9.764, 24.466], [3.66, 6.632, 19.0], [8.958, 0.707, 20.698], [3.723, 9.797, 22.513], [9.038, 2.208, 19.395], [5.654, 4.446, 16.989], [7.892, 7.501, 12.877], [4.241, 5.152, 16.159], [5.178, 1.564, 15.163], [8.959, 9.886, 16.675], [0.855, 0.056, 16.009], [5.339, 6.046, 20.762], [10.444, 3.49, 18.866], [4.92, 0.241, 13.727], [3.96, 5.966, 13.675], [7.071, 6.331, 18.897], [4.318, 9.383, 18.785], [8.035, 3.434, 13.04], [8.696, 5.985, 15.748], [10.492, 8.759, 18.734], [2.219, 8.997, 17.496], [8.806, 5.78, 20.66], [2.137, 4.512, 14.894], [1.637, 2.45, 16.829], [7.235, 8.86, 18.774], [3.379, 0.754, 15.823], [0.102, 9.011, 16.729], [9.058, 7.256, 17.082], [4.007, 9.124, 16.725], [7.279, 10.076, 17.324]]}, "structure_after_r2SCAN": {"cell_angstrom": [10.5, 10.5, 30.0], "elements": "Si O O O O Si O Si O O O O O O O O Si O O O O Si Si O Si Si Si Si O O O O O O O O O Si O O O Si Si O O O Si O Si Si Si Si O O Si O O O O O O O Si Si O O Si Si O Si O O O O O O O Hf O O O O O O Hf Hf Hf Hf Hf Hf Hf O O Hf Hf Hf Hf Hf Hf Hf Hf Hf Hf O O O O O Hf O O O Hf O O Hf O O O O O O O O O O O O O Hf O O Hf O O O O O Hf O O O O O Nb Ga Nb O Nb O O O O O O O O O Nb O O O O O O O Nb O Nb Ga", "tags": "00000110011001011111111110001000100000011011111001110100100101001111111022111212111212111222212111111221221221112122111222122212221122221112211211111111111111111111111111", "positions_angstrom": [[9.438, 1.567, 7.596], [3.667, 6.087, 7.755], [10.252, 8.343, 5.975], [7.912, 2.169, 7.749], [0.241, 3.894, 8.877], [3.086, 7.37, 13.478], [6.452, 8.836, 12.626], [0.986, 3.529, 7.503], [6.335, 0.138, 7.51], [7.805, 4.538, 9.45], [7.41, 10.197, 9.884], [3.45, 8.221, 9.278], [4.907, 9.695, 5.618], [0.494, 1.348, 11.531], [9.073, 8.654, 8.474], [9.11, 1.031, 13.39], [3.342, 4.538, 14.491], [6.934, 1.29, 11.863], [4.117, 3.066, 14.22], [-0.105, 7.974, 14.981], [3.941, 8.257, 12.416], [7.442, 6.144, 9.857], [7.686, 1.773, 13.188], [1.524, 7.356, 12.992], [9.505, 4.697, 9.597], [6.342, 1.71, 7.865], [2.511, 9.424, 8.688], [1.383, 8.343, 6.179], [1.505, 0.644, 20.361], [2.467, 2.821, 7.626], [5.47, 8.047, 7.559], [5.261, 2.635, 7.049], [8.895, 5.643, 13.59], [9.355, 0.16, 6.815], [1.267, 4.969, 6.829], [10.402, 2.577, 6.74], [9.43, 6.233, 9.215], [3.481, 10.419, 6.03], [10.253, 1.352, 8.99], [1.765, 10.298, 9.807], [5.815, 6.458, 9.43], [2.72, 5.62, 6.509], [1.508, 1.233, 15.587], [9.678, 4.377, 11.231], [5.902, 1.76, 9.44], [7.401, 5.712, 11.649], [0.199, 0.885, 13.054], [7.583, 8.795, 6.23], [6.082, 9.27, 6.695], [6.29, 0.648, 10.537], [4.96, 9.513, 12.438], [8.536, 9.061, 9.902], [2.229, 6.995, 5.745], [0.695, 9.847, 13.204], [9.071, 9.065, 6.886], [2.196, 9.582, 5.46], [6.997, 0.835, 18.493], [1.453, 8.596, 7.785], [3.56, 4.339, 5.842], [7.802, 7.73, 10.507], [3.37, 10.364, 7.67], [9.817, 9.733, 10.632], [4.518, 7.212, 8.567], [3.714, 2.834, 6.529], [9.401, 8.084, 12.646], [7.313, 7.276, 14.571], [0.308, 8.311, 13.448], [8.558, 4.657, 12.347], [1.101, 1.735, 14.094], [0.326, 0.437, 10.203], [4.998, 10.272, 10.998], [3.457, 1.497, 5.599], [-0.194, 9.686, 22.347], [3.31, 1.912, 22.555], [4.811, 4.216, 18.588], [-0.335, 0.892, 18.68], [2.078, 4.114, 18.414], [6.808, 0.44, 23.936], [5.314, 10.238, 16.267], [6.804, 9.686, 22.349], [9.743, 4.641, 16.074], [3.16, 8.208, 14.873], [5.042, 3.25, 20.716], [5.056, 6.847, 24.367], [6.545, 4.758, 20.23], [3.308, 0.438, 23.935], [1.244, 4.608, 16.548], [6.814, 9.95, 20.298], [1.404, 7.217, 18.844], [1.557, 8.277, 22.832], [8.557, 3.03, 22.851], [8.555, 4.404, 24.321], [1.558, 1.59, 24.371], [8.447, 7.16, 19.062], [5.057, 8.277, 22.831], [-0.138, 9.95, 20.219], [1.409, 2.188, 18.888], [5.236, 2.16, 18.895], [5.029, 7.411, 19.049], [3.23, 4.8, 20.117], [3.35, 10.248, 20.248], [6.806, 5.696, 23.946], [3.306, 5.697, 23.946], [5.206, 0.674, 20.384], [8.556, 6.846, 24.367], [5.055, 9.651, 24.298], [7.126, 3.266, 18.826], [1.555, 4.404, 24.32], [5.058, 3.028, 22.852], [4.745, 7.637, 16.937], [5.161, 8.62, 20.717], [1.55, 8.645, 20.484], [-0.194, 5.696, 23.945], [1.231, 6.49, 16.954], [3.305, 4.436, 22.366], [-0.192, 0.44, 23.935], [8.532, 8.526, 20.651], [6.707, 1.594, 14.474], [1.52, 5.868, 20.527], [-0.194, 4.438, 22.365], [5.056, 4.405, 24.32], [6.807, 4.438, 22.365], [3.331, 1.457, 18.843], [-0.193, 1.915, 22.556], [8.56, 9.649, 24.3], [1.556, 6.846, 24.365], [5.198, 2.404, 16.697], [3.307, 7.16, 22.55], [-0.194, 7.16, 22.548], [8.557, 8.275, 22.832], [-0.323, 6.144, 18.914], [8.704, 3.15, 20.791], [1.559, 3.029, 22.852], [8.558, 1.589, 24.373], [6.806, 7.159, 22.549], [6.809, 1.914, 22.557], [1.52, 3.28, 20.684], [6.845, 4.894, 16.073], [-0.186, 4.709, 20.305], [5.06, 1.589, 24.374], [1.558, 9.651, 24.3], [3.27, 6.51, 18.873], [8.542, 0.605, 20.543], [3.302, 9.685, 22.347], [8.626, 2.084, 19.243], [5.261, 4.338, 16.821], [7.684, 7.42, 12.816], [3.74, 4.903, 16.026], [4.858, 1.444, 15.001], [8.547, 9.753, 16.489], [0.446, 0.044, 15.898], [4.958, 5.935, 20.606], [10.038, 3.352, 18.732], [4.648, 0.125, 13.57], [3.688, 5.843, 13.537], [6.675, 6.206, 18.724], [3.904, 9.259, 18.617], [7.916, 3.358, 12.993], [8.381, 5.794, 15.645], [10.101, 8.647, 18.574], [1.809, 8.904, 17.298], [8.4, 5.678, 20.498], [1.754, 4.399, 14.617], [1.33, 2.365, 16.718], [6.833, 8.745, 18.6], [3.034, 0.638, 15.667], [-0.264, 8.974, 16.597], [8.717, 7.114, 16.92], [3.622, 9.001, 16.565], [6.888, 9.963, 17.164]]}, "run_times": ["melt and quench of 2 cells with the learned potential PET-MAD, 64 runs (170 atoms): 2,083 to 6,668 s each on 4 vCPUs (AMD EPYC, Intel Xeon).", "r²SCAN relaxation, 128 runs (170 atoms): 102 to 1,479 s each on 16 vCPUs (AMD EPYC, Intel Xeon).", "HSE06 single point, 4 runs (170 atoms): 487 to 857 s each on 16 vCPUs (AMD EPYC, Intel Xeon)."]}